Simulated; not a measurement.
{"formula": "Pt3Au2", "space_group": "R-3m", "property": "optical response and colour of a metal", "method": {"name": "r²SCAN", "program": "dft", "known_error": "In our tests on 21 metals, its reflectance near 633 nm missed the measured one by 4 percentage points in the median, but by 19 to 28 in copper, TiN and AuAl₂, and in an earlier test by 38 in VN."}, "notes": ["The spectrum is that of independent particles, without local fields or spin–orbit coupling. The free electrons' damping isn't calculated, but taken as 0.1 eV. The transitions between bands are smeared by 0.1 eV, and their lifetimes, which would smooth peaks and dips, are left out.", "A reflectance is a flat surface's at normal incidence, and the colour is that of its mirror reflection in daylight. They and ε are means over polarisations. The film is free-standing and has that mean ε, and the sunlight is AM1.5G. The sphere is far smaller than the wavelength, and a value for a range is a mean over photon energy.", "r²SCAN puts the filled d bands of Au too high, so any transitions from them begin too low, in a true metal by some tenths of an eV.", "The lowest plasmon is taken as the first energy at which ε₁ rises through zero with an ε₂ under 2, or under 5 if that zero is sharp."], "structure": {"cell": {"a": 2.813, "c": 35.239}, "sites": [["Pt", "3a", 0, 0, 0], ["Pt", "6c", 0, 0, 0.1991], ["Au", "6c", 0, 0, 0.4006]], "relaxed_in": "r²SCAN", "starting_structure": "a calculated one from the Alexandria database"}, "values": {"unscreened_plasma_energy_of_free_electrons_eV": 6.8, "least_unscreened_plasma_energy_over_polarisations_eV": 5.92, "polarisation_of_plasmon_and_onset": "across c", "lowest_plasmon_eV": null, "interband_onset_eV": null, "reflectance_percent": {"450 nm": 62, "550 nm": 67, "633 nm": 70, "650 nm": 71}, "permittivity_at_633_nm": {"ε1": -14, "ε2": 19}, "interband_ε2": {"0.5 eV": 88, "0.75 eV": 54, "1 eV": 39, "1.25 eV": 31, "1.5 eV": 26, "2 eV": 18, "3 eV": 10, "5 eV": 5.0}, "plasmonic_quality_−ε1/ε2_at_633_nm": 0.78, "colour_CIELAB": {"L*": 86, "a*": 0, "b*": 4, "C*": 5}, "sunlight_absorbed_by_an_opaque_piece_percent": 27, "daylight_through_a_10_nm_film_percent": 23, "width_of_hyperbolic_range_eV": 0.0, "absorption_of_a_small_sphere_in_water_um2_per_um3": {"400 to 700 nm": 17, "700 to 1350 nm": 3.1}, "mean_interband_ε2_from_800_to_2500_nm": 44}, "ground_state": {"method": "r²SCAN", "program": "dft", "energy_above_hull_meV_per_atom": 34, "magnetic_order": "none"}, "notes_on_the_results": {"notes": ["The free electrons' plasma energy is 6.80 eV (7.2 across c and 5.9 along c). The plasmon is given for light polarised across c, where the crystal conducts best. That polarisation's ε₁ first rises through zero at 5.70 eV, but with an ε₂ of 4.5 that is too damped to count as a plasmon. With such a loss a zero counts only if its width is under a fifth of its energy, and this one's width is 3.89 eV. That polarisation has no plasmon up to 24 eV.", "For light polarised across c, the ε₂ of the transitions between bands is already over 1 at 0.3 eV, the lowest energy that is looked at, so no onset is given.", "The absorption of a small sphere of it in water has no strong, clear peak between 0.5 and 5 eV, but rises to 82 μm² per μm³ by 5 eV. The sphere's plasmon needs ε₁ near −3.5 and a small ε₂.", "From 5.35 eV to 5.69 eV, ε₁ is negative for one polarisation and positive for another. But to count as hyperbolic it has to be larger in size than ε₂ in both, and no such range is 0.05 eV wide. Within that stretch it comes nearest at 5.58 eV, where ε is −0.25 + 4.7i across c and 0.22 + 4.4i along c."]}, "run_times": {"this_property": ["r²SCAN single point with independent-particle optics (5 atoms, 675 k-points, 40 empty bands): 26 min on 4 vCPUs (AMD EPYC)."]}}